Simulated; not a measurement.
{"formula": "Ni3IrZn4", "space_group": "Pmmm", "property": "plasma frequency and Fermi velocity", "method": {"name": "r²SCAN", "program": "The DFT code and BoltzTraP2 26.3.1", "known_error": "In our tests on 28 metals, its plasma frequencies missed the measured ones by 13% in the median and were mostly too high, most of all in the magnets Fe and FeSn, at 1.7 and 2.6 times the measured."}, "notes": ["BoltzTraP2 interpolated the bands from 847 irreducible k-points. The sums over the Fermi surface are at 300 K, without spin–orbit coupling. The plasma frequency is Drude's, unscreened. All electrons are taken to have one mean free path λ, which isn't calculated. Correlations that make electrons heavier are left out."], "structure": {"cell": {"a": 3.036, "b": 4.012, "c": 7.973}, "sites": [["Ni", "1a", 0, 0, 0], ["Ni", "2r", 0, 0.5, 0.2441], ["Ir", "1c", 0, 0, 0.5], ["Zn", "1f", 0.5, 0.5, 0], ["Zn", "1h", 0.5, 0.5, 0.5], ["Zn", "2s", 0.5, 0, 0.2401]], "relaxed_in": "r²SCAN", "starting_structure": "a calculated one from the Alexandria database"}, "values": {"plasma_frequency_eV": 4.57, "rms_fermi_velocity_1e5_m_per_s": 6.18, "resistivity_times_mean_free_path_1e-16_ohm_m2": 16.0, "lowest_plasma_frequency_eV": 4.27, "highest_plasma_frequency_eV": 4.87, "resistivity_times_mean_free_path_along_best_axis_1e-16_ohm_m2": 13.0, "resistivity_times_mean_free_path_along_worst_axis_1e-16_ohm_m2": 19.1}, "ground_state": {"method": "r²SCAN", "program": "dft", "energy_above_hull_meV_per_atom": 4, "magnetic_order": "none"}, "notes_on_the_results": {"notes": ["The plasma frequency is 4.87 eV along a, 4.55 along b and 4.27 along c, with a root mean square of 4.57. On their own k-mesh, these sums have 0.25 states per eV and atom at the Fermi level.", "The resistivity times λ is 13.0 × 10⁻¹⁶ Ω m² along a, 17.2 along b and 19.1 along c, with a harmonic mean of 16.0."]}, "run_times": {"this_property": ["r²SCAN single point with band energies (8 atoms, 448 k-points, bands at 138 k-points): 27 s on 4 vCPUs (AMD EPYC).", "r²SCAN single point with band energies, 4 runs (8 atoms, 448 k-points): from 8 s (bands at 360 k-points) to 15 s (bands at 320 k-points) on 16 vCPUs (AMD EPYC), summing to 49 s.", "BoltzTraP2, band interpolation and Boltzmann transport, 3 runs (8 atoms): from 8 s (8 bands, 360 irreducible k-points) to 13 s (8 bands, 847 irreducible k-points) on 4 vCPUs (AMD EPYC), summing to 30 s.", "Together these used 17 vCPU-minutes."]}}